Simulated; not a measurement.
{"formula": "La3CuGeSe7", "space_group": "P6_3", "property": "point defect", "of": {"defect": "Mg on La's site"}, "method": {"name": "HSE06 supercell at one k-point, with the atoms held where r²SCAN+rVV10 left them after a search in PBEsol, and corrected for its size", "program": "VASP 6.6.1, with our DFT code for the band gap and the permittivities, and pydefect 0.10.1 for the correction", "known_error": "Only two deep acceptors' levels were checked, which were 0.06 and 0.13 eV deeper than measured; it binds localised holes less deeply than our study in r²SCAN, by up to 2 eV in the widest gaps."}, "notes": ["Charges from +1 to −1 were calculated, in a supercell of 48 atoms whose images lie 10.7 Å apart. There, at one mean-value k-point, away from Γ, VASP relaxed ten defect structures with PBEsol, and then, with r²SCAN+rVV10, the best at each charge that the defect held. A relaxation stops, often at its first step in the second functional, once it is predicted to gain under 4 meV more in the first or 8 meV in the second, and that gain is counted. One that runs out of steps may have up to 50 meV left. The size correction (after Kumagai and Oba) uses a static permittivity of 15.0 to 16.9 by axis.", "Only the nearest neighbours are listed, so longer bonds may be left out.", "The remaining notes are on the crystal's structure and ground state.", "r²SCAN+rVV10 puts Cu's and Ag's filled d levels too high, so such a compound's gap is typically 0.6 to 1.1 eV too narrow, and can close."], "caution": "Some of these results are doubtful; see the notes after them.", "values": {"host_band_gap_eV": 2.15, "stable_charges": [0, -1], "further_charges_may_be_stable": true, "transition_levels": [{"charges": "0/-1", "above_valence_band_eV": null, "below_conduction_band_eV": null}]}, "structure": {"cell": {"a": 10.718, "c": 6.154}, "sites": [["La", "6c", 0.1306, 0.3562, 0], ["Cu", "2a", 0, 0, 0.0274], ["Ge", "2b", "1/3", "2/3", 0.4147], ["Se", "2b", "1/3", "2/3", 0.7924], ["Se", "6c", 0.0926, 0.2524, 0.5165], ["Se", "6c", 0.1006, 0.5797, 0.2644]], "relaxed_in": "r²SCAN+rVV10", "starting_structure": "a measured one from the Crystallography Open Database"}, "ground_state": {"method": "r²SCAN+rVV10", "program": "our DFT code", "energy_above_hull_meV_per_atom": 0, "magnetic_order": "none"}, "notes_on_the_results": {"notes": ["VASP then ran HSE06 on three of the defect's structures and on the perfect cell, with the atoms held. Those are the states that were stable in r²SCAN or might become so, and the hybrid hasn't tested any other charge. The valence-band top is the perfect cell's highest level, moved by r²SCAN's step from its k-point to the true top, and the gap of 2.1 eV is HSE06's by our DFT code.", "As the Fermi level rises through the gap, the defect's charge goes from 0 to −1. (0/−1) isn't settled: at a charge of 0, the study in r²SCAN, with self-interaction taken out, traps its hole, and the hybrid binds it less than that study does, and by under 0.6 eV if at all, on a structure from that study. It isn't known whether the defect can turn positive.", "Counting from the valence-band top, the study from r²SCAN+rVV10's energies, in the same gap, has (0/−1) at 0.39 eV. That study's energy at a charge of 0 isn't plain r²SCAN's, whose self-interaction tends to spread a carrier. The trapped hole's energy is taken from its orbital, as calculated in the same structure without that carrier.", "At a charge of −1, it has 5 Se at 2.71 to 2.82 Å and 1 Cu at 3.15 Å, where La had 8 Se at 2.98 to 3.32 Å and 1 Cu at 3.35 Å (of which 3 Se are now 3.76 to 3.80 Å away), and lies 0.8 Å off the site.", "With self-interaction taken out, the study in r²SCAN traps a hole 0.39 eV from the valence-band top, at a charge of 0. Methods can differ by half an eV or more on such a carrier, even on one structure.", "Much of the conduction-band bottom lies on La, whose 4f levels r²SCAN+rVV10 misplaces, so the defect's levels are less sure than usual.", "These further numbers aren't settled. A state at a charge of 0 isn't counted, since a carrier is bound less than in r²SCAN with its self-interaction taken out. If it is counted, then by HSE06's own states, at 0 and −1, (0/−1) lies 0.26 eV above the valence-band top.", "No starting structure put a second hole into the first one's distortion, so a state with two may lie lower than any here, which would deepen its level or add one."]}, "run_times": {"this_property": ["Our DFT code, r²SCAN single point (24 atoms, 36 k-points): 44 s on 4 vCPUs (AMD EPYC).", "Our DFT code, r²SCAN single point (24 atoms, 96 k-points): 24 s on 16 vCPUs (AMD EPYC).", "Our DFT code, r²SCAN single point with band energies, 2 runs (24 atoms, 36 k-points): 26 s (bands at 18 k-points) and 40 s (bands at 38 k-points) on 16 vCPUs (AMD EPYC).", "Our DFT code, HSE06 single point with band energies (24 atoms, 36 k-points, bands at 4 k-points): 9.7 min on 32 vCPUs (AMD EPYC).", "Our DFT code, r²SCAN single point with band energies (24 atoms, 45 k-points, bands at 4 k-points): 46 s on 4 vCPUs (AMD EPYC).", "Our DFT code, r²SCAN DFPT Γ-point phonons, permittivity and Born charges with their ground state (24 atoms, 45 k-points, further k-points of its own for the field's response): 3.2 min on 16 vCPUs (AMD EPYC).", "pydefect, finite-size charge corrections, 19 runs: 2 to 3 s each on 4 vCPUs, summing to 42 s.", "Its runs, timed or not, include those on the perfect crystal, and the semilocal search for the defect's structures."]}}